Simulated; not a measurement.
{"formula": "Ag2CdGeS4", "space_group": "Pna2_1", "property": "electric field gradients and quadrupole couplings", "method": {"name": "r²SCAN", "program": "dft", "known_error": "In our tests on 74 crystals, 83 quadrupole couplings of various elements lay typically 10% from the measured ones, and within 25% four times in five, though small ones can be far off."}, "notes": ["The gradients are for atoms at rest. Vzz is the tensor's principal value of largest size. A coupling is the size of eQVzz/h, for the isotope's tabulated quadrupole moment Q (Stone, IAEA, INDC(NDS)-0833, 2021). A site's number counts its element's sites in the structure's order.", "The remaining notes are on the crystal's structure and ground state.", "r²SCAN puts Cu's and Ag's filled d levels too high, so such a compound's gap is typically 0.6 to 1.1 eV too narrow, and can close."], "caution": "Some of these results are doubtful; see the notes after them.", "structure": {"cell": {"a": 13.821, "b": 8.041, "c": 6.639}, "sites": [["Ag", "4a", 0.0758, 0.2413, 0], ["Ag", "4a", 0.1604, 0.9995, 0.482], ["Cd", "4a", 0.1583, 0.4877, 0.4908], ["Ge", "4a", 0.0902, 0.7424, 0.9971], ["S", "4a", 0.0606, 0.2417, 0.615], ["S", "4a", 0.092, 0.7455, 0.6621], ["S", "4a", 0.164, 0.5132, 0.1074], ["S", "4a", 0.1648, 0.973, 0.1041]], "relaxed_in": "r²SCAN", "starting_structure": "a calculated one from the Materials Project"}, "values": {"sites": {"Ag1": {"Vzz_1e21_V_per_m2": 3.12, "asymmetry": 0.48}, "Ag2": {"Vzz_1e21_V_per_m2": 3.8, "asymmetry": 0.61}, "Cd": {"Vzz_1e21_V_per_m2": -3.15, "asymmetry": 0.96}, "Ge": {"Vzz_1e21_V_per_m2": 0.52, "asymmetry": 0.51, "isotope": "73Ge", "quadrupole_coupling_size_MHz": 2.47, "highest_NQR_line_MHz": 0.403}, "S1": {"Vzz_1e21_V_per_m2": 12.4, "asymmetry": 0.3, "Vzz_axis": "towards a neighbouring Ge", "isotope": "33S", "quadrupole_coupling_size_MHz": 20.8, "highest_NQR_line_MHz": 10.6}, "S2": {"Vzz_1e21_V_per_m2": 13.7, "asymmetry": 0.3, "Vzz_axis": "along c (towards a neighbouring Ge)", "isotope": "33S", "quadrupole_coupling_size_MHz": 22.9, "highest_NQR_line_MHz": 11.6}, "S3": {"Vzz_1e21_V_per_m2": 12.2, "asymmetry": 0.34, "Vzz_axis": "towards a neighbouring Ge", "isotope": "33S", "quadrupole_coupling_size_MHz": 20.5, "highest_NQR_line_MHz": 10.4}, "S4": {"Vzz_1e21_V_per_m2": 12.0, "asymmetry": 0.37, "Vzz_axis": "towards a neighbouring Ge", "isotope": "33S", "quadrupole_coupling_size_MHz": 20.2, "highest_NQR_line_MHz": 10.3}}}, "ground_state": {"method": "r²SCAN", "program": "dft", "energy_above_hull_meV_per_atom": 0, "magnetic_order": "none"}, "notes_on_the_results": {"notes": ["By Löwdin's projections, S1's p orbital along the axis of Vzz holds 1.36 electrons, and the two across it 1.75 each on average; S2's p orbital along the axis of Vzz holds 1.35 electrons, and the two across it 1.77 each on average; S3's p orbital along the axis of Vzz holds 1.36 electrons, and the two across it 1.75 each on average. These counts move charge from anions to cations, so they compare only between sites with like neighbours, and to about 0.03 electron. In our tests such counts followed large changes of a gradient, but not always those of about 10%.", "Where the asymmetry is near 1, Vzz's sign and axis say little."]}, "run_times": {"this_property": ["r²SCAN single point with electric field gradients (32 atoms, 60 k-points): 31 s on 16 vCPUs (AMD EPYC).", "r²SCAN single point (32 atoms, 60 k-points): 45 s on 16 vCPUs (AMD EPYC).", "Together these used 20 vCPU-minutes."]}}